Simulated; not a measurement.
{"formula": "Y2O3", "space_group": "Ia-3", "property": "band gap under pressure", "method": {"name": "r²SCAN, from cells of slightly less and more volume with the shape and atoms relaxed, at 0 K", "program": "our DFT code", "known_error": "In our tests of r²SCAN on nine mostly stiff crystals without moments, the gap's dE/d ln V was on average 1.0 eV from the measured one and its dE/dP 7 meV per GPa, though a soft crystal's error per GPa can be many times that."}, "notes": ["The remaining notes are on the crystal's structure and ground state.", "The gap in r²SCAN is typically 20 to 30% too narrow, by our tests."], "caution": "The crystal's structure or ground state is in some doubt; see the notes after the results.", "structure": {"cell": {"a": 10.61}, "sites": [["Y", "8a", 0, 0, 0], ["Y", "24d", 0.2825, 0, 0.25], ["O", "48e", 0.0983, 0.1408, 0.6299]], "relaxed_in": "r²SCAN", "starting_structure": "a measured one from the Crystallography Open Database"}, "values": {"gap_slope_with_pressure_meV_per_GPa": 27.0, "gap_slope_with_log_volume_eV": -4.03, "least_direct_gap_slope_with_log_volume_eV": -4.26, "hydrostatic_bulk_modulus_GPa": 149}, "measured": ["The measured bulk modulus is 149.5 GPa, at room temperature, by Brillouin spectroscopy, on a single crystal (Palko et al., 2001).", "Crystals usually soften as they warm, so a modulus that is measured at room temperature tends to lie below the true one at 0 K.", "Measured: bulk modulus 145 GPa."], "ground_state": {"method": "r²SCAN", "program": "our DFT code", "energy_above_hull_meV_per_atom": 0, "band_gap_eV": 4.67, "magnetic_order": "none"}, "notes_on_the_results": {"notes": ["With 2% less and more volume (steps of 0.02 in ln V), and the shape and atoms relaxed, the pressure changes by +3.11 and −2.86 GPa, which is a bulk modulus of 149 GPa.", "The r²SCAN gap changes by +81 meV when squeezed and by −80 meV when stretched, so dE/d ln V is −4.03 eV and dE/dP is 27.0 meV per GPa.", "The least direct gap changes by +86 meV when squeezed and by −84 meV when stretched, so its dE/d ln V is −4.26 eV and its dE/dP is 28.5 meV per GPa.", "The remaining notes are on the crystal's structure and ground state.", "Only estimates put some other structures of this formula higher, so one may still be lower. They rest partly on a stored DFT result in ABINIT's r²SCAN, shifted by a fit to the scale of our DFT code's r²SCAN, and partly on structures that a learned potential relaxed, and DFT didn't."]}, "run_times": {"this_property": ["Our DFT code, r²SCAN relaxation in a fixed cell, 3 runs (40 atoms, 4×4×4 k-mesh): from 43 s (3 steps) to 52 s (4 steps) on 16 vCPUs (AMD EPYC), summing to 2.4 min.", "Our DFT code, r²SCAN single point with band energies, 3 runs (40 atoms, 3×3×3 k-mesh, bands at 8 k-points): 11 to 12 s each on 16 vCPUs, summing to 35 s.", "Together these used 47 vCPU-minutes."]}}